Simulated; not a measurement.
{"material": "AlN with B on 12.5% of the cation sites and Gd on 12.5% of the cation sites, stress-free", "series": ["AlN with 6 B on cation sites and 6 X on cation sites, in a cell of 48 formula units, stress-free: the element X changes", "AlN with n B on cation sites and n Gd on cation sites, in a cell of 48 formula units, stress-free: the number n changes", "AlN with 6 X on cation sites and 6 Gd on cation sites, in a cell of 48 formula units, stress-free: the element X changes"], "method": "Plane-wave PAW DFT in our DFT code, with static nuclei, in a neutral periodic cell of 48 formula units, Al36B6Gd6N48. Structures were searched with the learned potential PET-MAD, which also proposed the steps, and relaxed on r²SCAN+rVV10's forces at the k-point (¼, ¼, ¼). Values in r²SCAN, PBEsol and LDA are each relaxed again in that functional, on its own lattice, and HSE06's are single points on the r²SCAN+rVV10 structures. Energies, gaps and charges are taken on four k-points that include Γ, after a search for lower electronic states, which also tries spin in the main method, and in the others if the gap is narrow. A gap is between the last filled and the first empty level there, a defect's included. The smooth cutoff is centred at 570 eV, or 510 eV in HSE06. The cell's size and c/a are free, and it keeps its hexagonal shape. The cations are in one fixed quasi-random arrangement. The 4f shell of Gd is held in the core. Coordinations are Hoppe's effective ones, with their weighted bond lengths. The dopants' and vacancies' sites aren't searched again in the reversed state, so it can differ in energy. Uniform reversal is a climbing elastic band on which the columns of atoms along c are held in step. The atoms are otherwise free. A barrier is its top over the starting state. That top wasn't tested for a second unstable direction, so a lower way may lie beside it. The polarisation is half the charge that a reversal moves along c, by Berry phases. Those phases, and the images' and the reversed state's energies, are at (¼, ¼, ¼). The steepest slope is the field along c at which the band's own path would run downhill throughout. Nothing is relaxed in a field, so it only estimates the intrinsic coercive field. Real films switch by nuclei and moving walls, at lower fields. The free path holds no atoms, and its barrier depends on the cell's size. It was searched with PET-MAD, on which its way between the saddles rests. The other methods have only the saddle that is highest in the main one.", "known_errors": ["The checks against measurements give mean differences, for r²SCAN+rVV10 unless another method is named. Our marks were set beforehand. A value's is in brackets, and changes between compositions or stresses have to be within 50% of their size, with 80% going the right way.", "The polarisation, against the remanent one of AlScN, AlBN, AlYN, AlGdN, GaScN and ZnMgO films: 7% off on 15 values (mark 10%); the changes are 37% off; 6 of 6 go the right way. This met our marks.", "The steepest slope of a uniform reversal's energy against its polarisation, in stress-free cells, against alloy films' coercive fields: 4.0 times as large on 9 values (mark 50%). This missed our marks. In clamped AlScN it's 6 times. Films switch by nuclei and moving walls.", "That slope's relative changes, against those of coercive fields: the changes are 39% off; 12 of 14 go the right way. This met our marks.", "Barriers have no measured values. Other dopants weren't checked, nor the effects of vacancies.", "VASP's r²SCAN+rVV10 differs by 1% on 6 barriers (of 228 meV per formula unit on average).", "In undoped crystals, on 24 barriers (of 409 meV per formula unit on average), the differences from the RPA are 3% for r²SCAN+rVV10, 4% for r²SCAN, 8% for PBEsol, 4% for LDA and 2% for HSE06.", "The free path is searched twice, the second time harder, and the lower sound one is kept. ", "Our DFT code warns that the Berry phases' mesh is coarse, but 2×2×4 k-points changed 7 polarisations by 0.2% at most.", "Another quasi-random arrangement of the dopants changed 12 uniform barriers by 4% on average, and 19 meV per formula unit at most."], "starting_state": {"r²SCAN+rVV10": {"a_A": 3.166, "c_A": 5.016, "c_over_a": 1.584, "mean_u": 0.3804, "least_and_most_buckling_of_a_column_A": [0.4, 0.86], "volume_per_cation_site_A3": 21.77, "by_element": {"Al": {"coordination": 3.9, "bond_A": 1.898, "bader_charge_e": 2.49}, "Gd": {"coordination": 4.0, "bond_A": 2.228, "bader_charge_e": 1.88}, "B": {"coordination": 3.1, "bond_A": 1.529, "bader_charge_e": 2.24}, "N": {"coordination": 2.9, "bond_A": 1.794, "bader_charge_e": -2.38}}}, "gap_eV": {"r²SCAN+rVV10": 3.06, "HSE06": 3.79}}, "uniform_reversal": {"by the layered hexagonal structure": {"motion": "Each buckled layer flattens, and buckles the other way.", "barrier_meV_per_formula_unit": {"r²SCAN+rVV10": 291.7, "r²SCAN": 295.6, "PBEsol": 253.0, "LDA": 256.4, "HSE06": 289.0}, "polarisation_uC_per_cm2": {"r²SCAN+rVV10": 130.9, "r²SCAN": 130.5, "PBEsol": 129.8, "LDA": 131.8}, "steepest_slope_as_a_field_there_and_back_MV_per_cm": {"PBEsol": [52.9, 47.0], "LDA": [55.4, 47.0]}, "reversed_state's_energy_meV_per_formula_unit": {"r²SCAN+rVV10": -21.3, "r²SCAN": -22.7, "PBEsol": -17.4, "LDA": -16.3}, "no_field": "In r²SCAN+rVV10 and r²SCAN the band takes another way, or is too irregular for one.", "r²SCAN+rVV10": {"anions'_mean_travel_against_the_cations_A": 1.197, "effective_charge_of_an_anion_over_that_travel_e": -2.97, "images": {"charge_switched_uC_per_cm2": [0.0, 0.8, 3.2, 10.3, 19.7, 38.7, 64.2, 91.6, 121.4, 155.9, 187.8, 213.9, 233.5, 245.1, 255.0, 261.8], "energy_meV_per_formula_unit": [0.0, 13.7, 23.0, 78.5, 160.6, 215.9, 254.2, 282.9, 291.4, 284.5, 256.3, 199.7, 134.7, 56.3, -3.7, -21.3], "largest_force_left_eV_per_A": 0.04}}, "top": {"r²SCAN+rVV10": {"a_A": 3.374, "c_A": 4.323, "c_over_a": 1.281, "mean_u": 0.4909, "least_and_most_buckling_of_a_column_A": [0.01, 0.08], "volume_per_cation_site_A3": 21.31, "by_element": {"Al": {"coordination": 4.2, "bond_A": 1.936, "bader_charge_e": 2.51}, "Gd": {"coordination": 4.5, "bond_A": 2.255, "bader_charge_e": 1.88}, "B": {"coordination": 2.7, "bond_A": 1.483, "bader_charge_e": 2.22}, "N": {"coordination": 3.1, "bond_A": 1.816, "bader_charge_e": -2.39}}}, "gap_eV": {"r²SCAN+rVV10": 2.6, "HSE06": 3.33}}}}, "lowest_free_path_found": {"search": "PET-MAD relaxed 10 paths, towards 1 reversed state. The one that was kept, by its r²SCAN+rVV10 top, began as the route by the layered hexagonal structure, taken by single columns. It has 22 high summits in PET-MAD, of which r²SCAN+rVV10 refined 1.", "barrier_meV_per_formula_unit": {"r²SCAN+rVV10": 38.3, "r²SCAN": 36.0, "PBEsol": 39.8, "LDA": 36.8, "HSE06": 38.0}, "r²SCAN+rVV10": {"barrier_eV_per_cell": 1.84, "barrier_over_the_lowest_uniform_one": 0.13, "columns_at_the_top": {"under a fifth of the way": 23, "on their way": 0, "over four fifths of the way": 1}}, "top": {"r²SCAN+rVV10": {"a_A": 3.184, "c_A": 5.019, "c_over_a": 1.576, "mean_u": 0.3859, "least_and_most_buckling_of_a_column_A": [-0.23, 0.85], "volume_per_cation_site_A3": 22.02, "by_element": {"Al": {"coordination": 3.9, "bond_A": 1.897, "bader_charge_e": 2.49}, "Gd": {"coordination": 4.1, "bond_A": 2.232, "bader_charge_e": 1.88}, "B": {"coordination": 2.8, "bond_A": 1.494, "bader_charge_e": 2.23}, "N": {"coordination": 2.9, "bond_A": 1.784, "bader_charge_e": -2.38}}}, "gap_eV": {"r²SCAN+rVV10": 2.84, "HSE06": 3.55}}}, "changes": {"from": "AlN, stress-free", "the barrier to uniform reversal by the layered hexagonal structure, in meV per formula unit": {"r²SCAN+rVV10": 65.5, "r²SCAN": 60.8, "PBEsol": 58.5, "LDA": 62.3, "HSE06": 65.4, "methods_agree_on_the_sign": "yes"}, "the barrier on the lowest free path found, in meV per formula unit": {"r²SCAN+rVV10": -56.7, "r²SCAN": -55.4, "PBEsol": -52.7, "LDA": -59.2, "HSE06": -54.0, "methods_agree_on_the_sign": "yes"}, "the polarisation that reverses by the layered hexagonal structure, in μC/cm²": {"r²SCAN+rVV10": -4.1, "r²SCAN": -4.2, "PBEsol": -4.0, "LDA": -4.2, "methods_agree_on_the_sign": "yes"}}, "r²SCAN+rVV10_structure_at_the_top_by_the_layered_hexagonal_structure": {"cell_A": [[10.122, 0.0, 0.0], [0.0, 11.688, 0.0], [0.0, 0.0, 8.645]], "fractional_positions": {"Al": "0.0022 0.0102 0.9786; 0.1582 0.2350 0.9426; 0.0016 0.1656 0.2220; 0.1705 0.4037 0.2130; 0.9949 0.0055 0.4710; 0.1524 0.2551 0.5034; 0.9882 0.1643 0.7251; 0.1680 0.4078 0.7399; 0.0041 0.5007 0.9601; 0.0038 0.6744 0.2292; 0.1604 0.9279 0.2279; 0.0080 0.5031 0.4924; 0.1604 0.7634 0.4883; 0.9777 0.6588 0.7239; 0.1758 0.9469 0.7230; 0.3251 0.1705 0.2829; 0.5052 0.3906 0.1777; 0.5229 0.2414 0.4783; 0.3344 0.4865 0.9654; 0.4772 0.7696 0.9538; 0.4894 0.9326 0.2470; 0.5027 0.7604 0.4867; 0.4948 0.9388 0.6901; 0.8319 0.2426 0.9669; 0.6723 0.1490 0.2356; 0.6780 0.9873 0.4669; 0.8329 0.2459 0.4784; 0.6773 0.1395 0.7001; 0.8425 0.4050 0.7267; 0.6656 0.5038 0.9568; 0.8272 0.7558 0.9595; 0.8385 0.9173 0.2333; 0.6694 0.4970 0.4996; 0.8345 0.7507 0.4875; 0.6467 0.6752 0.7308; 0.8373 0.9159 0.7113", "Gd": "0.1778 0.7530 0.9621; 0.4805 0.1985 0.9471; 0.3242 0.6519 0.2511; 0.3610 0.4704 0.4927; 0.8388 0.4189 0.2256; 0.6559 0.6778 0.2194", "B": "0.3034 0.0044 0.9630; 0.2782 0.9852 0.4608; 0.3758 0.1386 0.6244; 0.4972 0.4448 0.7846; 0.3393 0.7293 0.6929; 0.7389 0.0155 0.9758", "N": "0.9952 0.0043 0.2174; 0.1652 0.2417 0.2188; 0.9950 0.1656 0.4711; 0.1506 0.4112 0.4716; 0.9993 0.0008 0.7228; 0.1316 0.2566 0.7223; 0.9915 0.1674 0.9678; 0.1612 0.4087 0.9680; 0.0310 0.5184 0.2159; 0.1506 0.7662 0.2399; 0.0010 0.6699 0.4969; 0.1526 0.9246 0.4635; 0.0043 0.4996 0.7272; 0.2066 0.7857 0.7039; 0.9815 0.6640 0.9493; 0.1704 0.9453 0.9814; 0.3191 0.0084 0.2923; 0.5025 0.2263 0.2221; 0.3332 0.2108 0.4856; 0.5491 0.3890 0.4904; 0.3232 0.0184 0.6186; 0.4997 0.1742 0.6857; 0.2891 0.1238 0.9186; 0.5141 0.4059 0.9582; 0.3424 0.4604 0.2014; 0.4745 0.7788 0.2087; 0.3367 0.6831 0.5062; 0.5207 0.9116 0.4709; 0.3564 0.4455 0.7498; 0.4802 0.7705 0.7225; 0.3527 0.6454 0.9276; 0.4263 0.9346 0.9534; 0.6703 0.9887 0.2308; 0.8307 0.2320 0.2162; 0.6832 0.1529 0.4650; 0.8386 0.4219 0.4976; 0.6764 0.9835 0.7002; 0.8219 0.2425 0.7201; 0.6979 0.1268 0.9626; 0.8325 0.4144 0.9483; 0.6427 0.4920 0.2099; 0.8527 0.7591 0.2159; 0.6632 0.6657 0.4924; 0.8459 0.9112 0.4693; 0.6280 0.5069 0.7396; 0.8260 0.7536 0.7208; 0.6581 0.6834 0.9494; 0.8312 0.9263 0.9675"}}, "run_times": ["one route's r²SCAN+rVV10 relaxations and elastic bands in our DFT code, with starts and steps from PET-MAD (96 atoms): 1,181 s on 8 vCPUs (AMD EPYC 9755).", "a search for paths with PET-MAD, and its r²SCAN+rVV10 saddles in our DFT code, 2 runs (96 atoms): 2,878 to 5,861 s each on 16 vCPUs (AMD EPYC 9755, Intel Xeon 6975P-C).", "r²SCAN+rVV10 single points in our DFT code, with a search for lower electronic states and Bader charges (96 atoms): 709 s on 8 vCPUs (AMD EPYC 9755).", "the phases, bands and saddle relaxed again in r²SCAN, in our DFT code, with steps from PET-MAD (96 atoms): 689 s on 8 vCPUs (AMD EPYC 9755).", "r²SCAN single points in our DFT code, with a search for lower electronic states (96 atoms): 170 s on 8 vCPUs (AMD EPYC 9755).", "the phases, bands and saddle relaxed again in PBEsol, in our DFT code, with steps from PET-MAD (96 atoms): 728 s on 8 vCPUs (AMD EPYC 9755).", "PBEsol single points in our DFT code, with a search for lower electronic states (96 atoms): 119 s on 8 vCPUs (AMD EPYC 9755).", "the phases, bands and saddle relaxed again in LDA, in our DFT code, with steps from PET-MAD (96 atoms): 812 s on 8 vCPUs (AMD EPYC 9755).", "LDA single points in our DFT code, with a search for lower electronic states (96 atoms): 111 s on 8 vCPUs (AMD EPYC 9755).", "HSE06 single points in our DFT code, with a search for lower electronic states (96 atoms): 29 s on one H100.", "r²SCAN+rVV10 single points in our DFT code, with a search for lower electronic states and Berry phases (96 atoms): 479 s on 8 vCPUs (AMD EPYC 9755).", "r²SCAN single points in our DFT code, with a search for lower electronic states and Berry phases (96 atoms): 409 s on 8 vCPUs (AMD EPYC 9755).", "PBEsol single points in our DFT code, with a search for lower electronic states and Berry phases (96 atoms): 233 s on 8 vCPUs (AMD EPYC 9755).", "LDA single points in our DFT code, with a search for lower electronic states and Berry phases (96 atoms): 218 s on 8 vCPUs (AMD EPYC 9755)."]}